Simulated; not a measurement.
{"formula": "BaTb2ZnO5", "space_group": "Pnma", "property": "infrared spectrum", "method": {"name": "r²SCAN, from the harmonic vibrations at Γ and the Born charges", "program": "our DFT code", "known_error": "In our tests of r²SCAN on 200 measured infrared and Raman lines of 41 crystals, half of the frequencies were within 1.6% and nine in ten within 7%, soft ones worst, but no intensity was compared with a measurement; none of those tests used our PAW files with 4f in the core."}, "notes": ["By symmetry, the optical modes are 16Ag + 11B1g + 16B2g + 11B3g, seen in Raman spectra alone; 15B1u + 10B2u + 15B3u, seen in infrared spectra alone; and 11Au, seen in neither.", "Only a few kinds of bond are examined in naming a mode's motion, so it may also stretch others.", "The lines are at their harmonic, transverse frequencies. Stability away from Γ wasn't calculated. Intensities are areas, averaged over directions and for a mole of the formula as it's written. A relative one has the largest as 100, and is null where symmetry forbids the line. Brackets give the direction of the field that is absorbed. Only the main shares of the kinetic energy are given.", "The remaining notes are on the crystal's structure and ground state.", "Tb is calculated as trivalent, with its 4f electrons held in the core, so their moment and levels are left out. Its PAW file is pslibrary's, regenerated with an added f projector that was set by agreement with VASP.", "Tb's filled 4f level can really lie above the anions' bands, and narrow the gap greatly.", "The gap in r²SCAN is usually too narrow, unless a real 4f level lies inside it."], "values": {"infrared_active_lines": 40, "strongest_line_cm-1": 296, "its_intensity_km_per_mol": 1382, "total_intensity_km_per_mol": 6696, "highest_polar_longitudinal_frequency_cm-1": 601, "lines": [{"frequency_cm-1": 54, "symmetry": "B3g", "relative_intensity": null, "raman_active": true, "kinetic_energy": "Tb 51%, Ba 20%, O 20%"}, {"frequency_cm-1": 57, "symmetry": "Au", "relative_intensity": null, "raman_active": false, "kinetic_energy": "Tb 57%, Ba 21%"}, {"frequency_cm-1": 60, "symmetry": "Ag", "relative_intensity": null, "raman_active": true, "kinetic_energy": "Ba 55%, Tb 35%"}, {"frequency_cm-1": 71, "symmetry": "B3u (∥ a)", "relative_intensity": 0, "raman_active": false, "kinetic_energy": "Ba 73%, Tb 23%"}, {"frequency_cm-1": 74, "symmetry": "B2g", "relative_intensity": null, "raman_active": true, "kinetic_energy": "Ba 89%"}, {"frequency_cm-1": 83, "symmetry": "Au", "relative_intensity": null, "raman_active": false, "kinetic_energy": "Ba 68%, Tb 26%"}, {"frequency_cm-1": 87, "symmetry": "B3u (∥ a)", "relative_intensity": 2, "raman_active": false, "kinetic_energy": "Ba 67%, Tb 29%"}, {"frequency_cm-1": 91, "symmetry": "Ag", "relative_intensity": null, "raman_active": true, "kinetic_energy": "Ba 80%, Zn 17%"}, {"frequency_cm-1": 93, "symmetry": "B1u (∥ c)", "relative_intensity": 3, "raman_active": false, "kinetic_energy": "Ba 78%"}, {"frequency_cm-1": 93, "symmetry": "B2u (∥ b)", "relative_intensity": 8, "raman_active": false, "kinetic_energy": "Ba 56%, O 28%"}, {"frequency_cm-1": 95, "symmetry": "B1g", "relative_intensity": null, "raman_active": true, "kinetic_energy": "Ba 76%"}, {"frequency_cm-1": 96, "symmetry": "B1u (∥ c)", "relative_intensity": 5, "raman_active": false, "kinetic_energy": "Ba 77%"}, {"frequency_cm-1": 98, "symmetry": "B1g", "relative_intensity": null, "raman_active": true, "kinetic_energy": "Tb 50%, Zn 31%, O 16%"}, {"frequency_cm-1": 102, "symmetry": "Ag", "relative_intensity": null, "raman_active": true, "kinetic_energy": "Tb 44%, Ba 41%"}, {"frequency_cm-1": 104, "symmetry": "B2g", "relative_intensity": null, "raman_active": true, "kinetic_energy": "Ba 81%"}, {"frequency_cm-1": 109, "symmetry": "B3g", "relative_intensity": null, "raman_active": true, "kinetic_energy": "Ba 66%, O 24%"}, {"frequency_cm-1": 111, "symmetry": "B1g", "relative_intensity": null, "raman_active": true, "kinetic_energy": "O 52%, Tb 28%"}, {"frequency_cm-1": 113, "symmetry": "B3u (∥ a)", "relative_intensity": 0, "raman_active": false, "kinetic_energy": "Tb 69%, Zn 15%"}, {"frequency_cm-1": 114, "symmetry": "Au", "relative_intensity": null, "raman_active": false, "kinetic_energy": "O 62%, Zn 24%"}, {"frequency_cm-1": 115, "symmetry": "B2u (∥ b)", "relative_intensity": 0, "raman_active": false, "kinetic_energy": "O 57%, Tb 22%, Ba 21%"}, {"frequency_cm-1": 117, "symmetry": "Ag", "relative_intensity": null, "raman_active": true, "kinetic_energy": "Tb 92%"}, {"frequency_cm-1": 123, "symmetry": "B2g", "relative_intensity": null, "raman_active": true, "kinetic_energy": "Tb 75%, Zn 15%"}, {"frequency_cm-1": 130, "symmetry": "B3g", "relative_intensity": null, "raman_active": true, "kinetic_energy": "O 75%", "motion": "turns ZnO₅ groups"}, {"frequency_cm-1": 135, "symmetry": "B2g", "relative_intensity": null, "raman_active": true, "kinetic_energy": "Tb 88%"}, {"frequency_cm-1": 136, "symmetry": "B1u (∥ c)", "relative_intensity": 0, "raman_active": false, "kinetic_energy": "Tb 89%"}, {"frequency_cm-1": 136, "symmetry": "B2g", "relative_intensity": null, "raman_active": true, "kinetic_energy": "Tb 77%"}, {"frequency_cm-1": 139, "symmetry": "B2u (∥ b)", "relative_intensity": 0, "raman_active": false, "kinetic_energy": "Tb 77%, O 22%"}, {"frequency_cm-1": 140, "symmetry": "Ag", "relative_intensity": null, "raman_active": true, "kinetic_energy": "Tb 87%"}, {"frequency_cm-1": 144, "symmetry": "B1u (∥ c)", "relative_intensity": 0, "raman_active": false, "kinetic_energy": "Tb 85%"}, {"frequency_cm-1": 145, "symmetry": "Au", "relative_intensity": null, "raman_active": false, "kinetic_energy": "Tb 58%, O 32%"}, {"frequency_cm-1": 154, "symmetry": "B3u (∥ a)", "relative_intensity": 6, "raman_active": false, "kinetic_energy": "Tb 39%, Zn 30%, Ba 23%"}, {"frequency_cm-1": 155, "symmetry": "B1u (∥ c)", "relative_intensity": 3, "raman_active": false, "kinetic_energy": "Tb 78%, Zn 18%"}, {"frequency_cm-1": 157, "symmetry": "B1g", "relative_intensity": null, "raman_active": true, "kinetic_energy": "Tb 55%, O 31%"}, {"frequency_cm-1": 158, "symmetry": "B3g", "relative_intensity": null, "raman_active": true, "kinetic_energy": "Tb 64%, Zn 31%"}, {"frequency_cm-1": 160, "symmetry": "B2g", "relative_intensity": null, "raman_active": true, "kinetic_energy": "Zn 56%, Tb 34%"}, {"frequency_cm-1": 171, "symmetry": "B1u (∥ c)", "relative_intensity": 2, "raman_active": false, "kinetic_energy": "Zn 76%"}, {"frequency_cm-1": 174, "symmetry": "B3u (∥ a)", "relative_intensity": 0, "raman_active": false, "kinetic_energy": "Tb 67%, Zn 28%"}, {"frequency_cm-1": 177, "symmetry": "Ag", "relative_intensity": null, "raman_active": true, "kinetic_energy": "Tb 69%, Zn 27%"}, {"frequency_cm-1": 181, "symmetry": "B2u (∥ b)", "relative_intensity": 1, "raman_active": false, "kinetic_energy": "Zn 75%, Tb 19%"}, {"frequency_cm-1": 181, "symmetry": "B3g", "relative_intensity": null, "raman_active": true, "kinetic_energy": "Zn 43%, Tb 33%, O 22%"}, {"frequency_cm-1": 189, "symmetry": "B3g", "relative_intensity": null, "raman_active": true, "kinetic_energy": "O 76%, Tb 19%"}, {"frequency_cm-1": 190, "symmetry": "Ag", "relative_intensity": null, "raman_active": true, "kinetic_energy": "Zn 51%, Tb 28%"}, {"frequency_cm-1": 191, "symmetry": "B3u (∥ a)", "relative_intensity": 10, "raman_active": false, "kinetic_energy": "Tb 59%, Zn 24%"}, {"frequency_cm-1": 192, "symmetry": "B2g", "relative_intensity": null, "raman_active": true, "kinetic_energy": "Tb 62%, Zn 27%"}, {"frequency_cm-1": 197, "symmetry": "B1g", "relative_intensity": null, "raman_active": true, "kinetic_energy": "O 55%, Tb 24%, Zn 18%"}, {"frequency_cm-1": 200, "symmetry": "Au", "relative_intensity": null, "raman_active": false, "kinetic_energy": "O 35%, Zn 33%, Tb 28%"}, {"frequency_cm-1": 216, "symmetry": "B2u (∥ b)", "relative_intensity": 51, "raman_active": false, "kinetic_energy": "O 91%"}, {"frequency_cm-1": 226, "symmetry": "Au", "relative_intensity": null, "raman_active": false, "kinetic_energy": "O 90%", "motion": "stretches Tb–O"}, {"frequency_cm-1": 236, "symmetry": "B2g", "relative_intensity": null, "raman_active": true, "kinetic_energy": "Zn 68%, Tb 23%"}, {"frequency_cm-1": 241, "symmetry": "B3u (∥ a)", "relative_intensity": 0, "raman_active": false, "kinetic_energy": "Zn 55%, Tb 32%"}, {"frequency_cm-1": 247, "symmetry": "Ag", "relative_intensity": null, "raman_active": true, "kinetic_energy": "Zn 57%, Tb 33%"}, {"frequency_cm-1": 252, "symmetry": "B1u (∥ c)", "relative_intensity": 1, "raman_active": false, "kinetic_energy": "Zn 55%, Tb 33%"}, {"frequency_cm-1": 257, "symmetry": "B1g", "relative_intensity": null, "raman_active": true, "kinetic_energy": "O 54%, Tb 23%, Zn 21%"}, {"frequency_cm-1": 262, "symmetry": "Au", "relative_intensity": null, "raman_active": false, "kinetic_energy": "O 75%", "motion": "bends ZnO₅ groups"}, {"frequency_cm-1": 266, "symmetry": "Ag", "relative_intensity": null, "raman_active": true, "kinetic_energy": "O 89%", "motion": "bends ZnO₅ groups"}, {"frequency_cm-1": 267, "symmetry": "B1u (∥ c)", "relative_intensity": 19, "raman_active": false, "kinetic_energy": "O 87%", "motion": "bends ZnO₅ groups"}, {"frequency_cm-1": 267, "symmetry": "B2g", "relative_intensity": null, "raman_active": true, "kinetic_energy": "O 91%", "motion": "turns ZnO₅ groups"}, {"frequency_cm-1": 272, "symmetry": "B3u (∥ a)", "relative_intensity": 72, "raman_active": false, "kinetic_energy": "O 76%", "motion": "stretches Tb–O"}, {"frequency_cm-1": 275, "symmetry": "B2u (∥ b)", "relative_intensity": 41, "raman_active": false, "kinetic_energy": "O 95%", "motion": "stretches Tb–O"}, {"frequency_cm-1": 278, "symmetry": "B2u (∥ b)", "relative_intensity": 6, "raman_active": false, "kinetic_energy": "O 94%", "motion": "stretches Tb–O"}, {"frequency_cm-1": 287, "symmetry": "Ag", "relative_intensity": null, "raman_active": true, "kinetic_energy": "O 93%", "motion": "stretches Tb–O"}, {"frequency_cm-1": 288, "symmetry": "B3g", "relative_intensity": null, "raman_active": true, "kinetic_energy": "O 94%", "motion": "stretches Tb–O"}, {"frequency_cm-1": 294, "symmetry": "B1g", "relative_intensity": null, "raman_active": true, "kinetic_energy": "O 94%", "motion": "stretches Tb–O"}, {"frequency_cm-1": 296, "symmetry": "B1u (∥ c)", "relative_intensity": 100, "raman_active": false, "kinetic_energy": "O 80%", "motion": "stretches Tb–O"}, {"frequency_cm-1": 301, "symmetry": "Au", "relative_intensity": null, "raman_active": false, "kinetic_energy": "O 92%", "motion": "stretches Tb–O"}, {"frequency_cm-1": 309, "symmetry": "B3g", "relative_intensity": null, "raman_active": true, "kinetic_energy": "O 89%", "motion": "bends ZnO₅ groups"}, {"frequency_cm-1": 313, "symmetry": "B1g", "relative_intensity": null, "raman_active": true, "kinetic_energy": "O 93%", "motion": "bends ZnO₅ groups"}, {"frequency_cm-1": 321, "symmetry": "B3u (∥ a)", "relative_intensity": 55, "raman_active": false, "kinetic_energy": "O 86%", "motion": "stretches Tb–O"}, {"frequency_cm-1": 339, "symmetry": "Au", "relative_intensity": null, "raman_active": false, "kinetic_energy": "O 99%", "motion": "stretches Tb–O"}, {"frequency_cm-1": 340, "symmetry": "B3g", "relative_intensity": null, "raman_active": true, "kinetic_energy": "O 99%", "motion": "stretches Zn–O antisymmetrically"}, {"frequency_cm-1": 342, "symmetry": "B3u (∥ a)", "relative_intensity": 12, "raman_active": false, "kinetic_energy": "O 83%", "motion": "bends ZnO₅ groups"}, {"frequency_cm-1": 345, "symmetry": "B2u (∥ b)", "relative_intensity": 47, "raman_active": false, "kinetic_energy": "O 94%", "motion": "stretches Zn–O antisymmetrically"}, {"frequency_cm-1": 347, "symmetry": "B1g", "relative_intensity": null, "raman_active": true, "kinetic_energy": "O 99%", "motion": "stretches Tb–O"}, {"frequency_cm-1": 348, "symmetry": "Ag", "relative_intensity": null, "raman_active": true, "kinetic_energy": "O 96%", "motion": "stretches Tb–O"}, {"frequency_cm-1": 351, "symmetry": "B2g", "relative_intensity": null, "raman_active": true, "kinetic_energy": "O 99%", "motion": "bends ZnO₅ groups"}, {"frequency_cm-1": 351, "symmetry": "B1u (∥ c)", "relative_intensity": 0, "raman_active": false, "kinetic_energy": "O 98%", "motion": "bends ZnO₅ groups"}, {"frequency_cm-1": 376, "symmetry": "B2u (∥ b)", "relative_intensity": 7, "raman_active": false, "kinetic_energy": "O 100%", "motion": "bends ZnO₅ groups"}, {"frequency_cm-1": 383, "symmetry": "B3g", "relative_intensity": null, "raman_active": true, "kinetic_energy": "O 100%", "motion": "bends ZnO₅ groups"}, {"frequency_cm-1": 389, "symmetry": "B3u (∥ a)", "relative_intensity": 2, "raman_active": false, "kinetic_energy": "O 98%", "motion": "bends ZnO₅ groups"}, {"frequency_cm-1": 389, "symmetry": "Au", "relative_intensity": null, "raman_active": false, "kinetic_energy": "O 99%", "motion": "stretches Tb–O"}, {"frequency_cm-1": 395, "symmetry": "B1g", "relative_intensity": null, "raman_active": true, "kinetic_energy": "O 99%", "motion": "stretches Tb–O"}, {"frequency_cm-1": 396, "symmetry": "B1u (∥ c)", "relative_intensity": 0, "raman_active": false, "kinetic_energy": "O 97%", "motion": "stretches Tb–O"}, {"frequency_cm-1": 411, "symmetry": "Ag", "relative_intensity": null, "raman_active": true, "kinetic_energy": "O 98%", "motion": "bends ZnO₅ groups"}, {"frequency_cm-1": 422, "symmetry": "B2g", "relative_intensity": null, "raman_active": true, "kinetic_energy": "O 94%", "motion": "bends ZnO₅ groups"}, {"frequency_cm-1": 426, "symmetry": "B2u (∥ b)", "relative_intensity": 8, "raman_active": false, "kinetic_energy": "O 99%", "motion": "stretches Tb–O"}, {"frequency_cm-1": 431, "symmetry": "Au", "relative_intensity": null, "raman_active": false, "kinetic_energy": "O 98%", "motion": "stretches Zn–O antisymmetrically"}, {"frequency_cm-1": 449, "symmetry": "Ag", "relative_intensity": null, "raman_active": true, "kinetic_energy": "O 96%", "motion": "stretches Zn–O antisymmetrically"}, {"frequency_cm-1": 451, "symmetry": "B2g", "relative_intensity": null, "raman_active": true, "kinetic_energy": "O 97%", "motion": "bends ZnO₅ groups"}, {"frequency_cm-1": 454, "symmetry": "B1u (∥ c)", "relative_intensity": 15, "raman_active": false, "kinetic_energy": "O 98%", "motion": "stretches Tb–O"}, {"frequency_cm-1": 459, "symmetry": "B1g", "relative_intensity": null, "raman_active": true, "kinetic_energy": "O 99%", "motion": "stretches Zn–O antisymmetrically"}, {"frequency_cm-1": 466, "symmetry": "Ag", "relative_intensity": null, "raman_active": true, "kinetic_energy": "O 97%", "motion": "bends ZnO₅ groups"}, {"frequency_cm-1": 472, "symmetry": "B3g", "relative_intensity": null, "raman_active": true, "kinetic_energy": "O 99%", "motion": "stretches Zn–O antisymmetrically"}, {"frequency_cm-1": 478, "symmetry": "B3u (∥ a)", "relative_intensity": 1, "raman_active": false, "kinetic_energy": "O 99%", "motion": "stretches Tb–O"}, {"frequency_cm-1": 500, "symmetry": "B2g", "relative_intensity": null, "raman_active": true, "kinetic_energy": "O 94%", "motion": "stretches Zn–O antisymmetrically"}, {"frequency_cm-1": 502, "symmetry": "B1u (∥ c)", "relative_intensity": 0, "raman_active": false, "kinetic_energy": "O 96%", "motion": "bends ZnO₅ groups"}, {"frequency_cm-1": 516, "symmetry": "Ag", "relative_intensity": null, "raman_active": true, "kinetic_energy": "O 97%", "motion": "stretches Zn–O antisymmetrically"}, {"frequency_cm-1": 533, "symmetry": "B2g", "relative_intensity": null, "raman_active": true, "kinetic_energy": "O 93%", "motion": "stretches Zn–O"}, {"frequency_cm-1": 544, "symmetry": "B3u (∥ a)", "relative_intensity": 0, "raman_active": false, "kinetic_energy": "O 96%", "motion": "stretches Zn–O"}, {"frequency_cm-1": 562, "symmetry": "B3u (∥ a)", "relative_intensity": 0, "raman_active": false, "kinetic_energy": "O 99%", "motion": "bends ZnO₅ groups"}, {"frequency_cm-1": 574, "symmetry": "B2g", "relative_intensity": null, "raman_active": true, "kinetic_energy": "O 99%", "motion": "bends ZnO₅ groups"}, {"frequency_cm-1": 579, "symmetry": "B1u (∥ c)", "relative_intensity": 3, "raman_active": false, "kinetic_energy": "O 98%", "motion": "stretches Zn–O"}, {"frequency_cm-1": 584, "symmetry": "B2g", "relative_intensity": null, "raman_active": true, "kinetic_energy": "O 97%", "motion": "stretches Zn–O"}, {"frequency_cm-1": 585, "symmetry": "B1u (∥ c)", "relative_intensity": 1, "raman_active": false, "kinetic_energy": "O 96%", "motion": "stretches Zn–O"}, {"frequency_cm-1": 599, "symmetry": "B3u (∥ a)", "relative_intensity": 0, "raman_active": false, "kinetic_energy": "O 99%", "motion": "stretches Zn–O"}, {"frequency_cm-1": 601, "symmetry": "Ag", "relative_intensity": null, "raman_active": true, "kinetic_energy": "O 99%", "motion": "stretches Zn–O symmetrically"}]}, "structure": {"cell": {"a": 12.373, "b": 5.727, "c": 7.092}, "sites": [["Ba", "4c", 0.1, 0.25, 0.0768], ["Tb", "4c", 0.2077, 0.25, 0.6197], ["Tb", "4c", 0.4254, 0.25, 0.9], ["Zn", "4c", 0.3495, 0.25, 0.309], ["O", "4c", 0.3997, 0.25, 0.5727], ["O", "8d", 0.0657, 0.5037, 0.6665], ["O", "8d", 0.2248, 0.0022, 0.3572]], "relaxed_in": "r²SCAN", "starting_structure": "a measured one from the Crystallography Open Database"}, "ground_state": {"method": "r²SCAN", "program": "our DFT code", "energy_above_hull_meV_per_atom": 0, "magnetic_order_without_4f_moments": "none"}, "notes_on_the_results": {"notes": ["The Born charges, as means over directions and each element's atoms, are 2.78 for Ba, 3.79 for Tb, 2.09 for Zn and −2.49 for O. A line's dipole needn't follow from the mean Born charges, since their principal values run from −3.08 to −1.91 for O."]}, "run_times": {"this_property": ["Our DFT code, r²SCAN DFPT Γ-point phonons, permittivity and Born charges with their ground state (36 atoms, 16 k-points, 72-point k-mesh for the field's response in a reduced basis): 30 min on 16 vCPUs (Intel Xeon)."]}}